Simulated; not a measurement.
{"formula": "GeS", "space_group": "R3m", "property": "effective masses", "method": {"name": "r²SCAN+rVV10 without spin–orbit coupling or phonons, as the bare bands' conductivity masses, averaged over each edge's carriers at 300 K", "program": "The DFT code and BoltzTraP2 26.3.1", "known_error": "In our tests against HSE06 with spin–orbit coupling, r²SCAN's mean masses were 8% off for the electrons of 12 semiconductors and 13% off for the holes of nine, which were mostly too light."}, "notes": ["A carrier's mass is the harmonic mean over directions.", "The distance to the next band is the least at one k-point, among the states within 0.1 eV of the edge.", "Coordinates of k are in the reciprocal axes of the conventional cell."], "caution": "The crystal's structure or ground state is in some doubt; see the notes after the results.", "structure": {"cell": {"a": 3.743, "c": 10.16}, "sites": [["Ge", "3a", 0, 0, 0], ["S", "3a", 0, 0, 0.4586]], "relaxed_in": "r²SCAN+rVV10", "starting_structure": "a calculated one from the Alexandria database"}, "values": {"electron_mass_mₑ": 0.3, "electron_masses_by_direction_mₑ": {"in the ab plane": 0.35, "along c": 0.23}, "electron_density_of_states_mass_mₑ": 0.78, "effective_density_of_conduction_states_at_300_K_per_cm3": 1.7e+19, "conduction_bottom_at": "zone-boundary point k = (0.5, 0, 0.5)", "distance_to_the_next_conduction_band_eV": 0.85, "hole_mass_mₑ": 0.44, "hole_masses_by_direction_mₑ": {"in the ab plane": 0.35, "along c": 0.94}, "hole_density_of_states_mass_mₑ": 2.1, "effective_density_of_valence_states_at_300_K_per_cm3": 7.4e+19, "valence_top_at": "near k = (0.06, 0, 1.43)", "distance_to_the_next_valence_band_eV": 2.61}, "measured": ["Measured on GeS (orthorhombic layered, Pnma): hole mass 1.59 m_e (along b, 77 K, ARPES).", "Measured on GeS (orthorhombic layered, Pnma): hole mass 2.44 m_e (along c, 77 K, ARPES)."], "ground_state": {"method": "r²SCAN+rVV10", "program": "dft", "energy_above_hull_meV_per_atom": 97, "magnetic_order": "none"}, "notes_on_the_results": {"notes": ["The remaining notes are on the crystal's structure and ground state.", "Another structure of this formula, a measured one (COD 2107064) in space group Pnma, lies 77 meV per atom below the crystal.", "In r²SCAN+rVV10, a gap as narrow as this crystal's is often half the real one, or less."]}, "run_times": {"this_property": ["r²SCAN+rVV10 single point with band energies, 6 runs (2 atoms, 675 k-points): from 7 s (bands at 1 k-point) to 14 s (bands at 252 k-points) on 4 vCPUs (Intel Xeon), summing to 65 s.", "BoltzTraP2, band interpolation and Boltzmann transport (2 atoms, 2 bands, 638 irreducible k-points): 11 s on 4 vCPUs (AMD EPYC).", "Together these used 5.1 vCPU-minutes."]}}